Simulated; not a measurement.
{"formula": "KTl2YBr6", "space_group": "R3", "property": "spin–orbit splittings at the band edges", "method": {"name": "r²SCAN with spin–orbit coupling", "program": "dft", "known_error": "In our tests on 11 semiconductors with no atom heavier than tellurium, r²SCAN's split-off energies were typically 5% under the measured ones (in Carrier and Wei, arXiv:cond-mat/0403409), while its gaps are usually too narrow, and its spin splittings have had only one test against measurement (Sakano et al., arXiv:1205.3005)."}, "notes": ["The bands, and so the gap, were made self-consistent with spin–orbit coupling, with no atom moved.", "Coordinates of k are in the reciprocal axes of the conventional cell.", "The remaining notes are on the crystal's structure and ground state.", "The gap of a halide in r²SCAN+rVV10 is typically 25 to 35% too narrow, by our tests.", "With spin–orbit coupling a gap in r²SCAN+rVV10 is usually too narrow, so it needn't be nearer the real one than the gap without."], "values": {"r²SCAN_gap_without_the_coupling_eV": 4.37, "r²SCAN_gap_with_the_coupling_eV": 3.96, "valence_top_at": "near k = (0, 0.04, 1.46)", "conduction_bottom_at": "near k = (0.17, 0.29, 1)", "valence_spin_splitting_meV": 8, "valence_spin_splitting_coefficient_α_eV_Å": 0.1, "conduction_spin_splitting_meV": 210, "conduction_spin_splitting_coefficient_α_eV_Å": 0.86}, "structure": {"cell": {"a": 8.13, "c": 19.047}, "sites": [["K", "3a", 0, 0, 0], ["Tl", "3a", 0, 0, 0.2184], ["Tl", "3a", 0, 0, 0.733], ["Y", "3a", 0, 0, 0.5101], ["Br", "9b", 0.0232, 0.7412, 0.601], ["Br", "9b", 0.077, 0.3517, 0.0994]], "relaxed_in": "r²SCAN+rVV10", "starting_structure": "a calculated one from the Alexandria database"}, "ground_state": {"method": "r²SCAN+rVV10", "program": "dft", "energy_above_hull_meV_per_atom": 46, "magnetic_order": "none"}, "notes_on_the_results": {"notes": ["Without the coupling, the conduction edge at the zone-boundary point k = (0.5, 0, 0.5) has three levels within 393 meV. With it, the second pair of levels there lies 243 meV higher than the first, and the third 583 meV higher. The closest fit to one threefold level has a split-off energy of 382 meV, with the reverse of the coupling's sign in p orbitals. That doesn't count as a value, since levels so far apart may be unrelated, and fit by chance.", "Without the coupling, the valence edge isn't a threefold level that lies clear of the other bands, so it gets no split-off energy.", "Spins at the valence edge: the band's two branches lie 8.1 meV apart. The edge lies 0.040 Å⁻¹ from the zone-boundary point k = (0, 0, 1.5), where time reversal makes them meet, and 2.3 meV higher than the band there. Near that point they part by 2αk, with a linear coefficient α of 0.10 eV Å across [0 0 1] and 0.06 along it. The spins mix Rashba's pattern with a radial one. Their component along any one axis makes up at most 43% of their squared length, with each direction of k weighted by its splitting squared. Rashba's pattern makes up 15% of the spins' squared length, with the same weights.", "Spins at the conduction edge: the band's two branches lie 207 meV apart. The edge lies 0.170 Å⁻¹ from the zone-boundary point k = (0, 0.5, 1), where time reversal makes them meet, and 72 meV lower than the band there. Near that point they part by 2αk, with a linear coefficient α of 0.86 eV Å roughly along [3 −2 0], 0.15 roughly along [2 2 −1], and next to nothing at right angles to both. The spins keep mostly to one axis, roughly along [2 2 −1]. Their component along it makes up 99% of their squared length, with each direction of k weighted by its splitting squared. The points that are equivalent to it, or nearly, have other axes, and over them all the share is 53%. Rashba's pattern makes up 44% of the spins' squared length, with the same weights."]}, "run_times": {"this_property": ["r²SCAN single point, 2 runs (10 atoms): 13 s (3×3×3 k-mesh) and 23 s (5×5×5 k-mesh) on 4 vCPUs (Intel Xeon).", "r²SCAN single point with band energies, 2 runs (10 atoms, 3×3×3 k-mesh): 14 s (bands at 26 k-points) and 33 s (bands at 48 k-points) on 4 vCPUs (Intel Xeon).", "r²SCAN+SOC single point with band energies (10 atoms, 3×3×3 k-mesh, with a search for the band edges over many further k-points): 39 s on 16 vCPUs (Intel Xeon).", "Together these used 16 vCPU-minutes."]}}